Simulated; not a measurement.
{"fragment": "CO", "formula": "CO", "covered_by": "Cl*, 6 in the cell, or 3.8 a nm²", "face": "MnP-type RhSi(011)", "about": "Part of a network of reactions for the thermal atomic layer deposition of RhSi on itself. The slab was cut from the crystal at rev-vdW-DF2's lattice (a = 5.570, b = 3.107, c = 6.393 Å), and is 7.0 Å thick, with its lowest 50% of atoms held and Si outermost. In rev-vdW-DF2 it had the lowest surface energy of 38 endings of 9 low-index faces that aren't polar, each in its smallest cell, at chemical potentials midway between those of the film's equilibria with its two neighbouring solids. In rev-vdW-DF2's tests of this slab with Cl, CO and an adatom, a finer k-mesh than the energies' moved an energy of adsorption by up to 0.02 eV (1.2%), and more held layers by 0.05 eV (3.8%), where the percentages are of those energies' mean size. The film is taken to be this form of the crystal, though it may grow in another, or be amorphous.", "method": "Plane-wave PAW DFT in our DFT code. rev-vdW-DF2 made the structures and vibrations, from starts that learned potentials proposed, and r²SCAN+rVV10, optB88-vdW and RPBE are single points on those structures. optB88-vdW is close kin to rev-vdW-DF2, so their agreement shows little. RPBE has no dispersion, so it binds large fragments too weakly, to the slab and to each other. A star marks what is adsorbed. Energies are electronic, with no zero-point energy unless they say so. PET-MAD ran with D3 dispersion. The slab is Rh48Si48, with its lowest 48 atoms held, in a cell of 1.58 nm² by 22.5 Å, with a dipole correction. Its k-mesh is 2×2 shifted for structures and 2×2 shifted for energies, which are extrapolated from a Gaussian smearing of 0.2 eV. Each energy had a search for lower electronic states. rev-vdW-DF2's also tested for a magnet, and the other methods have spin only where it found one. In a bond or a structure the slab's atoms are marked (s) and the layer's (l), and z is from the slab's highest atom under the layer alone. Atoms count as bonded within 1.22 times the sum of their covalent radii plus 0.1 Å, and hollows of different stacking aren't told apart. Wavenumbers are with the slab held still, so by the reduced mass the stretch of a bond to one of its atoms is too low, by up to about half where that atom is much the lighter. The layer is held still too, so the stretch of a heavy atom's bond to one of its light atoms can be several times too low. The layer's copies are spectators, and whatever the equation names is added to them. Every structure has that same count, which stay whole on the slab but are arranged anew, and its energy is taken against the layer alone, as its own search arranged it, which needn't be the lowest way. What is added can squeeze the spectators into the rest of a small cell, which can cost more than on a wide face at this coverage. Only a metal atom that is added, bare or in a complex, may bond to spectators, and not if one of its ligands is their like. Any other bond to one counts as another species, and so as another step. Whether such a layer would form, or last at a process's temperature, isn't tested here.", "the_layer_alone_in_rev-vdW-DF2": {"copies_by_their_bonds": {"Cl to 1 Si": 6}}, "known_errors": ["Against 9 binding energies of H, O and small molecules on Ru, Rh and Ir, derived from measurements, the mean absolute error was 0.33 eV (29% of the mean size) in rev-vdW-DF2, 0.49 (43%) in r²SCAN+rVV10, 0.33 (29%) in optB88-vdW and 0.29 (25%) in RPBE. In rev-vdW-DF2, all of them were too strong. RPBE's error is mostly that of NH₃ and two alkanes, which it binds too weakly or not at all. In rev-vdW-DF2, 7 differences between them of over 0.2 eV (0.61 on average) were 25% off, and 100% had the right sign. So rev-vdW-DF2 missed our pass mark (0.2 eV and 25%, with differences under 50% off and 85% right in sign). Trends between faces are barely tested. No measured case had a halogen, a precursor or a large ligand, or was on Mo or a compound.", "That check is of clean faces. Among spectators only two values were checked, water's binding among O on Ru and CO's barrier to burning among O on Rh (with 0.44 of a layer, against the measured 0.5), and the mean absolute error was 0.18 eV (20% of the mean size) in rev-vdW-DF2, 0.33 (37%) in r²SCAN+rVV10, 0.18 (21%) in optB88-vdW and 0.27 (30%) in RPBE. These are too few for a pass.", "A lower arrangement may exist. A fragment that is no step's reactant has seldom had such a start.", "Of 161 random states and tops on covered faces, a search twice as long from another seed found one lower by over 0.1 eV for 29 (18%), by 1.12 eV at most, and only a higher one for 25. It found one for 1 of the 2 that had none.", "In 14 random cases with no spin in the narrower cells, VASP's r²SCAN+rVV10 gave the saddles' heights over their two ends within 0.008 eV of this program's on average (1.0% of their mean size), and 0.04 eV at worst."], "search": "The learned potential PET-MAD relaxed 64 starts, and then 32 changes to the lowest. Another learned potential relaxed the lowest again. DFT relaxed 5 of the proposed structures.", "reaction": "CO(g) → CO*", "its_energy_eV": {"covered": {"rev-vdW-DF2": -1.44, "r²SCAN+rVV10": -1.55, "optB88-vdW": -1.37, "RPBE": -0.85, "range": "0.70 eV, 54% of their mean size (0.18 eV without RPBE)", "signs": "agree"}, "clean": {"rev-vdW-DF2": -1.28, "r²SCAN+rVV10": -1.32, "optB88-vdW": -1.23, "RPBE": -0.81}}, "rise_from_the_clean_face_eV": {"rev-vdW-DF2": -0.16, "r²SCAN+rVV10": -0.23, "optB88-vdW": -0.13, "RPBE": -0.04, "range": "0.19 eV, 136% of their mean size (0.10 eV without RPBE)", "signs": "agree"}, "in_rev-vdW-DF2": {"bonded": "C to 2 Rh", "bonded_on_the_clean_face": "C to 2 Rh", "bonds_to_the_slab_Å": {"C1–Rh(s)": [1.96, 2.22]}, "own_bonds_Å": {"C1–O2": 1.16}, "bader_charge_e": -0.17, "bader_charges_e": {"C1": 0.89, "O2": -1.06}, "work_function_eV": {"the_layer_alone": 5.83, "with_it": 5.86}, "wavenumbers_cm-1": "91 155 291 371 417 1907", "to_the_nearest_spectators_Å": ["C1–Cl(l) 3.33", "C1–Cl(l) 3.79", "O2–Cl(l) 4.23"], "structure_Å": "C1 0.00 0.00 0.73; O2 0.23 0.05 1.87; Rh(s) -0.92 0.59 -0.89; Rh(s) 1.07 -1.31 -0.70; Cl(l) -2.96 -0.75 2.08; Cl(l) -1.85 3.04 2.05; Cl(l) 2.13 -3.73 2.06"}, "run_times": ["a search for a fragment's layers with the learned potential PET-MAD (116 atoms): 2,883 s on 16 vCPUs (AMD EPYC).", "anneals by molecular dynamics, and relaxations with a learned potential, and not DFT (102 atoms): 100 s on one shared H100.", "relaxations with a learned potential, and not DFT, 2 runs (102 to 104 atoms): 1 to 2 s each on one shared H100.", "rev-vdW-DF2 relaxation of a slab in our DFT code, 9 runs (102 to 104 atoms): 67 to 325 s each on 16 vCPUs (AMD EPYC, Intel Xeon).", "rev-vdW-DF2 single point on a slab in our DFT code, with a search for lower electronic states, 3 runs (102 to 104 atoms): 37 to 448 s each on 16 vCPUs (AMD EPYC, Intel Xeon).", "a search for a fragment's poses with the learned potential PET-MAD (98 atoms): 156 s on 16 vCPUs (AMD EPYC).", "a search for a fragment's poses among spectators with the learned potential PET-MAD (104 atoms): 286 s on 16 vCPUs (Intel Xeon).", "r²SCAN+rVV10 single point on a slab in our DFT code, with a search for lower electronic states, 2 runs (102 to 104 atoms): 164 to 390 s each on 16 vCPUs (AMD EPYC, Intel Xeon).", "optB88-vdW single point on a slab in our DFT code, with a search for lower electronic states, 2 runs (102 to 104 atoms): 30 to 78 s each on 16 vCPUs (AMD EPYC).", "RPBE single point on a slab in our DFT code, with a search for lower electronic states, 2 runs (102 to 104 atoms): 31 to 57 s each on 16 vCPUs (AMD EPYC, Intel Xeon).", "rev-vdW-DF2 force constants of an adsorbate by finite differences in our DFT code (104 atoms): 324 s on 16 vCPUs (AMD EPYC)."]}